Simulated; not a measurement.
{"film": "amorphous Ga–Zn oxide (Ga:Zn = 1:2)", "defect": "an oxygen vacancy", "method": "Plane-wave PAW DFT in VASP 6.6.1, with the potentials In_d, Ga_d_GW, Zn, O and H, at 450 eV, in a periodic amorphous cell of about 72 metal atoms, made self-consistent at the one k-point (¼, ¼, ¼). Each run begins with a rough one in PBEsol, which in a charged cell gives a BRMIX warning, as it starts from neutral atoms. Every run is a single point at a structure that r²SCAN relaxed in our DFT code, in a cell that a learned potential had quenched. A defect's structure is a minimum from a search about one site. It needn't be the lowest there, nor its charge the stable one. The cell has one defect for about 100 O, and a uniform background cancels any charge. Its O are matched to the perfect film's by the least movement, which also names any vacant site, and a distance from the defect is from the nearest of that site and its H. r²SCAN and LAK are meta-GGAs, and HSE06 is a screened hybrid. A shift is a core electron's binding energy, as XPS sees it, less its element's mean in the perfect cell. An initial-state shift has no hole, and is that of the depth of r²SCAN's 1s level, for the metals too. A shift with the hole comes from the cost in total energy of taking an electron from one atom's O 1s, In 3d, Ga 2p or Zn 2p shell and out of the cell, while the valence electrons relax, without spin, and the atoms and the other core electrons are held. That cost less the 1s level's depth is set against its mean over eight O, or two atoms of that metal, drawn at random from the perfect cell, and the difference is added to the initial-state shift. A defect's cell is aligned with the perfect one on the levels of the half of the atoms that lie furthest from the defect. The atoms described are any hydroxyl's O, the nearest metal to any H on metal and, where electrons are trapped, the nearby metal or pair of metals whose spheres gain most s electrons in r²SCAN. Beside an H, those must also match the metals that hold the electrons in our DFT code. If that leaves no O or no metal, the most changed one is added, which is that within 4 Å whose 1s level the defect moves most, up or down. In, Ga and Zn count as bonded to O within 2.65, 2.35 and 2.5 Å, and to H within 2.45, 2.2 and 2.25, and H to O within 1.3.", "film's_making": "The film is modelled by 7 cubic, periodic and stoichiometric cells of 156 atoms, with no surface and no hydrogen of their own. A learned potential cooled each from a melt, at 30 K/ps from 1,900 to 700 K, at no pressure. Most compositions were cooled more slowly, but those like this one then tend to crystallise. 1 more of this film's cells was dropped for beginning to crystallise. r²SCAN relaxed the cells to zero pressure, though a cube keeps a shear stress of about 1 GPa, and aged them: it put a vacancy (neutral, and +2) or a proton at each O, or a hydride beside each metal atom, relaxed, undid that and relaxed again, and kept any form that was over 0.04 eV lower with no O–O or metal–metal bond. A wider search can still find lower ones. A sputtered or ALD film isn't made so, and its structure may differ.", "known_errors": "An initial-state shift can have the wrong sign beside a defect: in our first 450 or so defects, r²SCAN's hole added 0.4 to 1.0 eV at a hydroxyl, and took 0.3 to 1.0 eV from a metal with trapped electrons, 0.2 ± 0.1 from a hydride's metal and 0.1 ± 0.2 from an O beside a vacancy. Beside a charged defect that was alone, with no free carriers, the shifts would be roughly 0.2 eV higher for each positive charge and lower for each negative one, which can be 100% of them, and that isn't added. The few drawn atoms leave the zero of the shifts with a hole unsure by about 0.04 eV, or 8% of a shift of 0.5 eV. In five defects' cells, a cutoff of 600 eV or four k-points moved r²SCAN's shifts by at most 0.01 eV, or 2% of their mean size. Between gases, such shifts were within about 5% of those of PySCF with all electrons, though each metal had only two or three gases. No larger cell was tried, and no second code has repeated a film.", "lab_check": "Against hydroxyls' measured O 1s shifts in eight crystalline hydroxides and oxyhydroxides, r²SCAN's were 14% (0.16 eV) off on average, mostly too small, which passes our bar of 25%. LAK's and HSE06's were 12% off. In amorphous InGaZnO₄, ZnGa₂O₄ and ZnAl₂O₄, seven separations of O 1s from a metal's line, less the same in that metal's own oxide, were 92% (0.23 eV) off in r²SCAN, which misses that bar, though the sources themselves scatter by 0.1 to 0.3 eV. The shifts of metal–metal bonds in GaSe and InSe had the right sign and were 33% too small, but are too few for a test. No shift at a vacancy or a hydride was checked.", "series": "XPS shifts: oxygen vacancies in amorphous Ga–Zn oxide (Ga:Zn = 1:2)", "cell": {"name": "cell 3, site 128", "atoms_with_no_defect": "Ga24 Zn48 O84", "side_Å": 12.61, "film's_density_g/cm³": 5.14}, "charge": "0", "metals_about_the_vacant_site_in_the_perfect_film": "GaZn3", "atoms_within_4_Å_of_the_defect_or_described_below,_by_their_numbers_in_this_cell,_xyz_in_Å": "the vacant site: 0.00 0.00 0.00; Ga 3: 0.51 0.73 1.08; Zn 53: 1.03 -1.15 -0.57; Zn 61: -2.14 -0.47 -0.29; Zn 32: -0.12 1.04 -2.01; O 115: 0.04 -0.93 -2.37; O 92: -1.90 1.23 -1.20; O 77: -1.44 -2.22 -0.13; O 104: -0.22 2.55 0.98; O 94: -0.24 0.40 2.78; O 117: 2.27 1.19 1.27; O 80: 2.84 -0.58 -1.08; O 86: 1.40 2.38 -1.61; Zn 67: 2.90 1.30 -0.58; Zn 45: -0.27 -3.11 1.09; O 123: 1.39 -3.03 -0.03; Zn 50: -1.86 2.81 -0.09; Zn 57: -1.88 -0.59 2.81; O 120: -3.33 -0.16 1.48; O 109: -3.22 -0.94 -1.93; Zn 55: 0.93 3.81 -0.32; Zn 39: -1.80 -1.48 -3.22", "about_this_form": ["In r²SCAN this form's highest filled level lies 0.3 to 0.7 eV under the conduction edge. "], "atoms": [{"line": "O 1s of atom 92", "is": "the most changed O within 4 Å", "neighbours_(and_how_many_O_each_metal_has)": "Zn at 1.93 Å (4 O), Zn at 1.94 Å (4 O), Zn at 1.96 Å (4 O), Zn at 2.05 Å (5 O)", "from_the_defect_Å": 2.56, "in_the_perfect_film": "Zn at 1.91 Å (4 O), Zn at 1.96 Å (5 O), Zn at 1.99 Å (5 O), Zn at 2.00 Å (5 O)", "moved_from_there_Å": 0.14, "initial-state_shift_in_r²SCAN_eV": -0.02, "of_which_the_change_from_the_perfect_film_eV": 0.44, "shift_with_the_hole_eV": {"r²SCAN": -0.31, "LAK": -0.36, "HSE06": -0.37}}, {"line": "Ga 2p of atom 3", "is": "a metal with a share of the trapped electrons", "neighbours": "O at 1.83, 1.89 and 1.96 Å; nearest metal Zn at 2.55 Å", "from_the_defect_Å": 1.4, "in_the_perfect_film": "O at 1.79, 1.82, 1.83 and 1.88 Å; nearest metal Zn at 3.01 Å", "moved_from_there_Å": 0.44, "s_electrons_gained_in_r²SCAN": 0.1, "initial-state_shift_in_r²SCAN_eV": -0.51, "of_which_the_change_from_the_perfect_film_eV": 0.16, "shift_with_the_hole_eV": {"r²SCAN": -1.09, "LAK": -1.1, "HSE06": -1.18}}, {"line": "Zn 2p of atom 53", "is": "a metal with a share of the trapped electrons", "neighbours": "O at 1.96, 1.99 and 2.07 Å; nearest metal Ga at 2.55 Å", "from_the_defect_Å": 1.65, "in_the_perfect_film": "O at 1.94, 1.95, 1.99 and 2.06 Å; nearest metal Zn at 2.89 Å", "moved_from_there_Å": 0.39, "s_electrons_gained_in_r²SCAN": 0.05, "initial-state_shift_in_r²SCAN_eV": 0.14, "of_which_the_change_from_the_perfect_film_eV": 0.57, "shift_with_the_hole_eV": {"r²SCAN": -0.46, "LAK": -0.48, "HSE06": -0.53}}], "other_atoms_within_4_Å": {"columns": "the atom (and its neighbours), its distance from the defect in Å, its initial-state shift in r²SCAN, and the change in that from the perfect film, in eV", "rows": ["Zn 61 (4 O, was 5 O) 2.21 0.27 0.63", "Zn 32 (4 O, was 5 O) 2.26 0.28 0.44", "O 115 (GaZn3) 2.55 0.12 0.11", "O 77 (GaZn2) 2.64 -0.30 0.30", "O 104 (Ga2Zn2) 2.74 -0.09 -0.21", "O 94 (Ga2Zn) 2.82 0.02 -0.16", "O 117 (GaZn2) 2.86 -1.19 -0.26", "O 80 (GaZn2) 3.09 -0.87 -0.10", "O 86 (GaZn3) 3.20 0.27 0.06", "Zn 67 (4 O) 3.23 -0.69 -0.04", "Zn 45 (4 O) 3.31 0.11 0.05", "O 123 (Zn4) 3.33 -0.23 0.11", "Zn 50 (4 O) 3.38 -0.15 0.00", "Zn 57 (4 O) 3.43 0.68 0.03", "O 120 (Ga2Zn2) 3.64 0.90 0.06", "O 109 (GaZn3) 3.87 -0.09 0.14", "Zn 55 (5 O) 3.94 -0.03 -0.11", "Zn 39 (5 O, was 4 O) 3.97 0.52 0.02"]}, "initial-state_shifts_in_r²SCAN_of_the_cell's_83_O": {"mean_change_from_the_perfect_film_of_the_11_within_4_Å_eV": 0.04, "greatest_eV": {"here": 0.9, "at_the_same_sites_in_the_perfect_film": 0.91}, "number_over_+0.8_eV": {"here": 3, "at_the_same_sites_in_the_perfect_film": 3}}, "mean_seconds_for_one_hole_on_16_vCPUs,_with_the_last_two_starting_from_r²SCAN's_orbitals": {"the start in PBEsol": 225, "r²SCAN": 265, "LAK": 322, "HSE06": 2443}, "run_times": ["r²SCAN ground state, with core levels and field gradients, in VASP, 2 runs (155 to 156 atoms): 485 to 619 s each on 16 vCPUs (AMD EPYC).", "single points with a core hole in r²SCAN, then LAK, then HSE06, in VASP, 3 runs (155 atoms): 3,073 to 3,376 s each on 16 vCPUs (AMD EPYC, Intel Xeon).", "LAK ground state, with core levels and field gradients, in VASP (155 atoms): 819 s on 16 vCPUs (AMD EPYC).", "HSE06 ground state, with core levels and field gradients, in VASP (155 atoms): 2,916 s on 16 vCPUs (AMD EPYC)."]}